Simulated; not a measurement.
{"series": "A film of a wurtzite-type crystal (0001), 8 cation planes thick, at the polar bulk's lattice, between O-ended IrO₂(101) electrodes", "what_changes": "the film", "about": "These values are gathered from the members' own records, and the series may have further members that aren't given here. A pair of members is compared in the methods that have both. The methods disagree on it if two put it in opposite orders, each by more than any stated margin, and it's otherwise too close to tell if one is within that margin. Signs are counted likewise. A percentage is null where the mean size is within the margin. Agreement between methods doesn't show that they're right.", "quantities": [{"quantity": "the electron barrier at the top electrode, with the polarisation pointing towards it, with HSE06's band edges, in eV", "methods_and_checks": ["Each is a shorted, periodic stack at 0 K, relaxed in r²SCAN+rVV10 in VASP from one domain, with interfaces that the learned potential PET-MAD proposed. The other methods are single points on that structure. The electrodes are strained onto the film, by amounts and in cells that can differ between members. An alloy is one ordered arrangement. A stack with an electrode of pure Fe, Co or Ni has collinear spin, and any other has no spin, even if it's magnetic. A barrier is the distance from the Fermi level to the film's band edge, extrapolated to its outermost cations along the straight line of the electrostatic potential at its middle's atoms, whose slope is the field. In a polar (001) fluorite that line is fitted with a tail from each face, which falls to 31% a plane, so its field is the one that the middle would have without the faces' distortions. The values with HSE06's edges are r²SCAN+rVV10's, moved by HSE06's shift of the edge in the film's bulk, so for one bulk their changes are r²SCAN+rVV10's own. These ideal interfaces miss our marks against measured ones, which are rough, oxidised and full of defects. Our 52 barriers with HSE06's edges are a mean of 0.6 eV (28%) off, counting three that we couldn't calculate as wholly wrong, and their changes between electrodes 0.47 eV (94%), with 71% of signs right. In GaN the Fermi level always came out too near the valence band, by up to 1.2 eV. In our own tests, HSE06 in the whole stack differed from its edges alone by a mean of 0.15 eV, and by up to 0.7 (25%). An electrode twice as thick moved two stacks' barriers by up to 0.07 eV (3%), and Quantum ESPRESSO matched VASP's PBEsol barriers to a mean of 0.01 eV (under 1%). Faces of nearly the same energy can have very different barriers, and the search can miss a lower one. Between HfO₂, Hf₀.₅Zr₀.₅O₂ and ZrO₂ on one electrode, beyond the usual shift between those films, 30% of the barriers differed by over 0.25 eV (14% of their mean), and the worst by 2.5 eV, which can reverse the change on switching. So such a difference may come from the face that was found, and not from the film or electrode."], "members": [{"member": "AlN", "note": "Its cell has 50 Å², with an electrode strained by up to 4%. It has doubts on a distorted electrode. ", "HSE06's edges on r²SCAN+rVV10's line-up": 3.13}, {"member": "GaN", "note": "Its cell has 70 Å², with an electrode strained by up to 6%. ", "HSE06's edges on r²SCAN+rVV10's line-up": 1.83}, {"member": "ZnO", "note": "Its cell has 72 Å², with an electrode strained by up to 4%. It has doubts on spin and carriers that may spill into the film in r²SCAN+rVV10.", "HSE06's edges on r²SCAN+rVV10's line-up": 0.44}]}, {"quantity": "the electron barrier at the top electrode, with the polarisation pointing towards it, in eV", "methods_and_checks": ["Each is a shorted, periodic stack at 0 K, relaxed in r²SCAN+rVV10 in VASP from one domain, with interfaces that the learned potential PET-MAD proposed. The other methods are single points on that structure. The electrodes are strained onto the film, by amounts and in cells that can differ between members. An alloy is one ordered arrangement. A stack with an electrode of pure Fe, Co or Ni has collinear spin, and any other has no spin, even if it's magnetic. A barrier is the distance from the Fermi level to the film's band edge, extrapolated to its outermost cations along the straight line of the electrostatic potential at its middle's atoms, whose slope is the field. In a polar (001) fluorite that line is fitted with a tail from each face, which falls to 31% a plane, so its field is the one that the middle would have without the faces' distortions. These ideal interfaces miss our marks against measured ones, which are rough, oxidised and full of defects. Our 52 barriers with HSE06's edges are a mean of 0.6 eV (28%) off, counting three that we couldn't calculate as wholly wrong, and their changes between electrodes 0.47 eV (94%), with 71% of signs right. In GaN the Fermi level always came out too near the valence band, by up to 1.2 eV. In our own tests, HSE06 in the whole stack differed from its edges alone by a mean of 0.15 eV, and by up to 0.7 (25%). An electrode twice as thick moved two stacks' barriers by up to 0.07 eV (3%), and Quantum ESPRESSO matched VASP's PBEsol barriers to a mean of 0.01 eV (under 1%). Faces of nearly the same energy can have very different barriers, and the search can miss a lower one. Between HfO₂, Hf₀.₅Zr₀.₅O₂ and ZrO₂ on one electrode, beyond the usual shift between those films, 30% of the barriers differed by over 0.25 eV (14% of their mean), and the worst by 2.5 eV, which can reverse the change on switching. So such a difference may come from the face that was found, and not from the film or electrode."], "members": [{"member": "AlN", "note": "Its cell has 50 Å², with an electrode strained by up to 4%. It has doubts on a distorted electrode. ", "r²SCAN+rVV10": 3.04, "PBEsol": 2.51, "LDA": 2.62, "RPBE": 2.59, "TASK": 3.95}, {"member": "GaN", "note": "Its cell has 70 Å², with an electrode strained by up to 6%. ", "r²SCAN+rVV10": 1.45, "PBEsol": 1.1, "LDA": 1.15, "RPBE": 1.18}, {"member": "ZnO", "note": "Its cell has 72 Å², with an electrode strained by up to 4%. It has doubts on spin and carriers that may spill into the film in r²SCAN+rVV10.", "r²SCAN+rVV10": -0.01, "PBEsol": -0.31, "LDA": -0.29, "RPBE": -0.16}], "agreement": {"margin": 0.05, "all methods": {"on_each_member's_sign": {"agree": 2, "disagree": 0, "too_close_to_tell": 1}, "on_each_pair's_order": {"agree": 3, "disagree": 0}}, "PBEsol against r²SCAN+rVV10": {"on_each_member's_sign": {"agree": 2, "disagree": 0, "too_close_to_tell": 1}, "on_each_pair's_order": {"agree": 3, "disagree": 0}, "mean_difference": -0.393, "mean_absolute_difference_as_percent_of_the_mean_size": 26.2, "mean_absolute_difference_in_changes_between_members_as_percent_of_their_mean_size": 7.5}, "LDA against r²SCAN+rVV10": {"on_each_member's_sign": {"agree": 2, "disagree": 0, "too_close_to_tell": 1}, "on_each_pair's_order": {"agree": 3, "disagree": 0}, "mean_difference": -0.333, "mean_absolute_difference_as_percent_of_the_mean_size": 22.2, "mean_absolute_difference_in_changes_between_members_as_percent_of_their_mean_size": 4.6}, "RPBE against r²SCAN+rVV10": {"on_each_member's_sign": {"agree": 2, "disagree": 0, "too_close_to_tell": 1}, "on_each_pair's_order": {"agree": 3, "disagree": 0}, "mean_difference": -0.29, "mean_absolute_difference_as_percent_of_the_mean_size": 19.3, "mean_absolute_difference_in_changes_between_members_as_percent_of_their_mean_size": 9.8}}}, {"quantity": "the electron barrier at the top electrode, with the polarisation pointing away from it, with HSE06's band edges, in eV", "methods_and_checks": ["Each is a shorted, periodic stack at 0 K, relaxed in r²SCAN+rVV10 in VASP from one domain, with interfaces that the learned potential PET-MAD proposed. The other methods are single points on that structure. The electrodes are strained onto the film, by amounts and in cells that can differ between members. An alloy is one ordered arrangement. A stack with an electrode of pure Fe, Co or Ni has collinear spin, and any other has no spin, even if it's magnetic. A barrier is the distance from the Fermi level to the film's band edge, extrapolated to its outermost cations along the straight line of the electrostatic potential at its middle's atoms, whose slope is the field. In a polar (001) fluorite that line is fitted with a tail from each face, which falls to 31% a plane, so its field is the one that the middle would have without the faces' distortions. The values with HSE06's edges are r²SCAN+rVV10's, moved by HSE06's shift of the edge in the film's bulk, so for one bulk their changes are r²SCAN+rVV10's own. These ideal interfaces miss our marks against measured ones, which are rough, oxidised and full of defects. Our 52 barriers with HSE06's edges are a mean of 0.6 eV (28%) off, counting three that we couldn't calculate as wholly wrong, and their changes between electrodes 0.47 eV (94%), with 71% of signs right. In GaN the Fermi level always came out too near the valence band, by up to 1.2 eV. In our own tests, HSE06 in the whole stack differed from its edges alone by a mean of 0.15 eV, and by up to 0.7 (25%). An electrode twice as thick moved two stacks' barriers by up to 0.07 eV (3%), and Quantum ESPRESSO matched VASP's PBEsol barriers to a mean of 0.01 eV (under 1%). Faces of nearly the same energy can have very different barriers, and the search can miss a lower one. Between HfO₂, Hf₀.₅Zr₀.₅O₂ and ZrO₂ on one electrode, beyond the usual shift between those films, 30% of the barriers differed by over 0.25 eV (14% of their mean), and the worst by 2.5 eV, which can reverse the change on switching. So such a difference may come from the face that was found, and not from the film or electrode."], "members": [{"member": "AlN", "note": "Its cell has 50 Å², with an electrode strained by up to 4%. It has doubts on a distorted electrode. ", "HSE06's edges on r²SCAN+rVV10's line-up": 3.55}, {"member": "GaN", "note": "Its cell has 70 Å², with an electrode strained by up to 6%. ", "HSE06's edges on r²SCAN+rVV10's line-up": 1.19}, {"member": "ZnO", "note": "Its cell has 72 Å², with an electrode strained by up to 4%. It has doubts on spin and carriers that may spill into the film in r²SCAN+rVV10.", "HSE06's edges on r²SCAN+rVV10's line-up": 1.19}]}, {"quantity": "the electron barrier at the top electrode, with the polarisation pointing away from it, in eV", "methods_and_checks": ["Each is a shorted, periodic stack at 0 K, relaxed in r²SCAN+rVV10 in VASP from one domain, with interfaces that the learned potential PET-MAD proposed. The other methods are single points on that structure. The electrodes are strained onto the film, by amounts and in cells that can differ between members. An alloy is one ordered arrangement. A stack with an electrode of pure Fe, Co or Ni has collinear spin, and any other has no spin, even if it's magnetic. A barrier is the distance from the Fermi level to the film's band edge, extrapolated to its outermost cations along the straight line of the electrostatic potential at its middle's atoms, whose slope is the field. In a polar (001) fluorite that line is fitted with a tail from each face, which falls to 31% a plane, so its field is the one that the middle would have without the faces' distortions. These ideal interfaces miss our marks against measured ones, which are rough, oxidised and full of defects. Our 52 barriers with HSE06's edges are a mean of 0.6 eV (28%) off, counting three that we couldn't calculate as wholly wrong, and their changes between electrodes 0.47 eV (94%), with 71% of signs right. In GaN the Fermi level always came out too near the valence band, by up to 1.2 eV. In our own tests, HSE06 in the whole stack differed from its edges alone by a mean of 0.15 eV, and by up to 0.7 (25%). An electrode twice as thick moved two stacks' barriers by up to 0.07 eV (3%), and Quantum ESPRESSO matched VASP's PBEsol barriers to a mean of 0.01 eV (under 1%). Faces of nearly the same energy can have very different barriers, and the search can miss a lower one. Between HfO₂, Hf₀.₅Zr₀.₅O₂ and ZrO₂ on one electrode, beyond the usual shift between those films, 30% of the barriers differed by over 0.25 eV (14% of their mean), and the worst by 2.5 eV, which can reverse the change on switching. So such a difference may come from the face that was found, and not from the film or electrode."], "members": [{"member": "AlN", "note": "Its cell has 50 Å², with an electrode strained by up to 4%. It has doubts on a distorted electrode. ", "r²SCAN+rVV10": 3.45, "PBEsol": 2.84, "LDA": 2.95, "RPBE": 2.94, "TASK": 4.38}, {"member": "GaN", "note": "Its cell has 70 Å², with an electrode strained by up to 6%. ", "r²SCAN+rVV10": 0.82, "PBEsol": 0.5, "LDA": 0.56, "RPBE": 0.57}, {"member": "ZnO", "note": "Its cell has 72 Å², with an electrode strained by up to 4%. It has doubts on spin and carriers that may spill into the film in r²SCAN+rVV10.", "r²SCAN+rVV10": 0.75, "PBEsol": 0.28, "LDA": 0.32, "RPBE": 0.48}], "agreement": {"margin": 0.05, "all methods": {"on_each_member's_sign": {"agree": 3, "disagree": 0}, "on_each_pair's_order": {"agree": 3, "disagree": 0}}, "PBEsol against r²SCAN+rVV10": {"on_each_member's_sign": {"agree": 3, "disagree": 0}, "on_each_pair's_order": {"agree": 3, "disagree": 0}, "mean_difference": -0.467, "mean_absolute_difference_as_percent_of_the_mean_size": 27.9, "mean_absolute_difference_in_changes_between_members_as_percent_of_their_mean_size": 10.7}, "LDA against r²SCAN+rVV10": {"on_each_member's_sign": {"agree": 3, "disagree": 0}, "on_each_pair's_order": {"agree": 3, "disagree": 0}, "mean_difference": -0.397, "mean_absolute_difference_as_percent_of_the_mean_size": 23.7, "mean_absolute_difference_in_changes_between_members_as_percent_of_their_mean_size": 8.9}, "RPBE against r²SCAN+rVV10": {"on_each_member's_sign": {"agree": 3, "disagree": 0}, "on_each_pair's_order": {"agree": 3, "disagree": 0}, "mean_difference": -0.343, "mean_absolute_difference_as_percent_of_the_mean_size": 20.5, "mean_absolute_difference_in_changes_between_members_as_percent_of_their_mean_size": 9.6}}}, {"quantity": "the upward polarisation in the film's middle, as a share of the bulk's at the same strain, after relaxing from the upward state", "methods_and_checks": ["Each is a shorted, periodic stack at 0 K, relaxed in r²SCAN+rVV10 in VASP from one domain, with interfaces that the learned potential PET-MAD proposed. The other methods are single points on that structure. The electrodes are strained onto the film, by amounts and in cells that can differ between members. An alloy is one ordered arrangement. A stack with an electrode of pure Fe, Co or Ni has collinear spin, and any other has no spin, even if it's magnetic. The barriers' changes on switching also miss our mark. Eight are a mean of 0.7 eV (130%) from measured ones, which is worse than guessing no change. SrRuO₃'s screening length on BaTiO₃ is 2.1 and 3.4 times two measured ones. An electrode twice as thick moved two stacks' changes by 0.05 eV (14 and 10%). Faces of nearly the same energy can have very different barriers, and the search can miss a lower one. Between HfO₂, Hf₀.₅Zr₀.₅O₂ and ZrO₂ on one electrode, beyond the usual shift between those films, 30% of the barriers differed by over 0.25 eV (14% of their mean), and the worst by 2.5 eV, which can reverse the change on switching. So such a difference may come from the face that was found, and not from the film or electrode."], "members": [{"member": "AlN", "note": "Its cell has 50 Å², with an electrode strained by up to 4%. It has doubts on a distorted electrode. ", "r²SCAN+rVV10": 0.99}, {"member": "GaN", "note": "Its cell has 70 Å², with an electrode strained by up to 6%. ", "r²SCAN+rVV10": 1.01}, {"member": "ZnO", "note": "Its cell has 72 Å², with an electrode strained by up to 4%. It has doubts on spin and carriers that may spill into the film in r²SCAN+rVV10.", "r²SCAN+rVV10": 0.97}]}, {"quantity": "the top electrode's electron barrier with the polarisation pointing away from it, less that with it pointing towards it, in eV", "methods_and_checks": ["Each is a shorted, periodic stack at 0 K, relaxed in r²SCAN+rVV10 in VASP from one domain, with interfaces that the learned potential PET-MAD proposed. The other methods are single points on that structure. The electrodes are strained onto the film, by amounts and in cells that can differ between members. An alloy is one ordered arrangement. A stack with an electrode of pure Fe, Co or Ni has collinear spin, and any other has no spin, even if it's magnetic. A barrier is the distance from the Fermi level to the film's band edge, extrapolated to its outermost cations along the straight line of the electrostatic potential at its middle's atoms, whose slope is the field. In a polar (001) fluorite that line is fitted with a tail from each face, which falls to 31% a plane, so its field is the one that the middle would have without the faces' distortions. A cubic electrode on a perovskite starts from one registry in both polarities, and otherwise each polarity has its own lowest interfaces. A change in their bonding can outweigh the imperfect screening, and reverse the sign. The barriers' changes on switching also miss our mark. Eight are a mean of 0.7 eV (130%) from measured ones, which is worse than guessing no change. SrRuO₃'s screening length on BaTiO₃ is 2.1 and 3.4 times two measured ones. An electrode twice as thick moved two stacks' changes by 0.05 eV (14 and 10%). Faces of nearly the same energy can have very different barriers, and the search can miss a lower one. Between HfO₂, Hf₀.₅Zr₀.₅O₂ and ZrO₂ on one electrode, beyond the usual shift between those films, 30% of the barriers differed by over 0.25 eV (14% of their mean), and the worst by 2.5 eV, which can reverse the change on switching. So such a difference may come from the face that was found, and not from the film or electrode."], "members": [{"member": "AlN", "note": "Its cell has 50 Å², with an electrode strained by up to 4%. It has doubts on a distorted electrode. ", "r²SCAN+rVV10": 0.41, "PBEsol": 0.33, "LDA": 0.33, "RPBE": 0.35, "TASK": 0.42}, {"member": "GaN", "note": "Its cell has 70 Å², with an electrode strained by up to 6%. ", "r²SCAN+rVV10": -0.64, "PBEsol": -0.6, "LDA": -0.59, "RPBE": -0.61}, {"member": "ZnO", "note": "Its cell has 72 Å², with an electrode strained by up to 4%. It has doubts on spin and carriers that may spill into the film in r²SCAN+rVV10.", "r²SCAN+rVV10": 0.76, "PBEsol": 0.59, "LDA": 0.61, "RPBE": 0.64}], "agreement": {"margin": 0.05, "all methods": {"on_each_member's_sign": {"agree": 3, "disagree": 0}, "on_each_pair's_order": {"agree": 3, "disagree": 0}}, "PBEsol against r²SCAN+rVV10": {"on_each_member's_sign": {"agree": 3, "disagree": 0}, "on_each_pair's_order": {"agree": 3, "disagree": 0}, "mean_difference": -0.07, "mean_absolute_difference_as_percent_of_the_mean_size": 16.0, "mean_absolute_difference_in_changes_between_members_as_percent_of_their_mean_size": 15.0}, "LDA against r²SCAN+rVV10": {"on_each_member's_sign": {"agree": 3, "disagree": 0}, "on_each_pair's_order": {"agree": 3, "disagree": 0}, "mean_difference": -0.06, "mean_absolute_difference_as_percent_of_the_mean_size": 15.5, "mean_absolute_difference_in_changes_between_members_as_percent_of_their_mean_size": 14.3}, "RPBE against r²SCAN+rVV10": {"on_each_member's_sign": {"agree": 3, "disagree": 0}, "on_each_pair's_order": {"agree": 3, "disagree": 0}, "mean_difference": -0.05, "mean_absolute_difference_as_percent_of_the_mean_size": 11.6, "mean_absolute_difference_in_changes_between_members_as_percent_of_their_mean_size": 10.7}}}, {"quantity": "the top electrode's effective screening length, in Å", "methods_and_checks": ["Each is a shorted, periodic stack at 0 K, relaxed in r²SCAN+rVV10 in VASP from one domain, with interfaces that the learned potential PET-MAD proposed. The other methods are single points on that structure. The electrodes are strained onto the film, by amounts and in cells that can differ between members. An alloy is one ordered arrangement. A stack with an electrode of pure Fe, Co or Ni has collinear spin, and any other has no spin, even if it's magnetic. A barrier is the distance from the Fermi level to the film's band edge, extrapolated to its outermost cations along the straight line of the electrostatic potential at its middle's atoms, whose slope is the field. In a polar (001) fluorite that line is fitted with a tail from each face, which falls to 31% a plane, so its field is the one that the middle would have without the faces' distortions. The effective screening length is ε₀ times the barrier's change on switching, over the displacement field's. A cubic electrode on a perovskite starts from one registry in both polarities, and otherwise each polarity has its own lowest interfaces. A change in their bonding can outweigh the imperfect screening, and reverse the sign. The barriers' changes on switching also miss our mark. Eight are a mean of 0.7 eV (130%) from measured ones, which is worse than guessing no change. SrRuO₃'s screening length on BaTiO₃ is 2.1 and 3.4 times two measured ones. An electrode twice as thick moved two stacks' changes by 0.05 eV (14 and 10%). Faces of nearly the same energy can have very different barriers, and the search can miss a lower one. Between HfO₂, Hf₀.₅Zr₀.₅O₂ and ZrO₂ on one electrode, beyond the usual shift between those films, 30% of the barriers differed by over 0.25 eV (14% of their mean), and the worst by 2.5 eV, which can reverse the change on switching. So such a difference may come from the face that was found, and not from the film or electrode."], "members": [{"member": "AlN", "note": "Its cell has 50 Å², with an electrode strained by up to 4%. It has doubts on a distorted electrode. ", "r²SCAN+rVV10": 0.014}, {"member": "GaN", "note": "Its cell has 70 Å², with an electrode strained by up to 6%. ", "r²SCAN+rVV10": -0.021}, {"member": "ZnO", "note": "Its cell has 72 Å², with an electrode strained by up to 4%. It has doubts on spin and carriers that may spill into the film in r²SCAN+rVV10.", "r²SCAN+rVV10": 0.042}]}, {"quantity": "the field along the polarisation, in MV/cm", "methods_and_checks": ["Each is a shorted, periodic stack at 0 K, relaxed in r²SCAN+rVV10 in VASP from one domain, with interfaces that the learned potential PET-MAD proposed. The other methods are single points on that structure. The electrodes are strained onto the film, by amounts and in cells that can differ between members. An alloy is one ordered arrangement. A stack with an electrode of pure Fe, Co or Ni has collinear spin, and any other has no spin, even if it's magnetic. A barrier is the distance from the Fermi level to the film's band edge, extrapolated to its outermost cations along the straight line of the electrostatic potential at its middle's atoms, whose slope is the field. In a polar (001) fluorite that line is fitted with a tail from each face, which falls to 31% a plane, so its field is the one that the middle would have without the faces' distortions. A cubic electrode on a perovskite starts from one registry in both polarities, and otherwise each polarity has its own lowest interfaces. A change in their bonding can outweigh the imperfect screening, and reverse the sign. The barriers' changes on switching also miss our mark. Eight are a mean of 0.7 eV (130%) from measured ones, which is worse than guessing no change. SrRuO₃'s screening length on BaTiO₃ is 2.1 and 3.4 times two measured ones. An electrode twice as thick moved two stacks' changes by 0.05 eV (14 and 10%). Faces of nearly the same energy can have very different barriers, and the search can miss a lower one. Between HfO₂, Hf₀.₅Zr₀.₅O₂ and ZrO₂ on one electrode, beyond the usual shift between those films, 30% of the barriers differed by over 0.25 eV (14% of their mean), and the worst by 2.5 eV, which can reverse the change on switching. So such a difference may come from the face that was found, and not from the film or electrode."], "members": [{"member": "AlN", "note": "Its cell has 50 Å², with an electrode strained by up to 4%. It has doubts on a distorted electrode. ", "r²SCAN+rVV10": -2.37, "PBEsol": -1.87, "LDA": -1.91, "RPBE": -2.0, "TASK": -2.43}, {"member": "GaN", "note": "Its cell has 70 Å², with an electrode strained by up to 6%. ", "r²SCAN+rVV10": 3.52, "PBEsol": 3.31, "LDA": 3.27, "RPBE": 3.34}, {"member": "ZnO", "note": "Its cell has 72 Å², with an electrode strained by up to 4%. It has doubts on spin and carriers that may spill into the film in r²SCAN+rVV10.", "r²SCAN+rVV10": -4.18, "PBEsol": -3.28, "LDA": -3.37, "RPBE": -3.52}], "agreement": {"margin": 0.3, "all methods": {"on_each_member's_sign": {"agree": 3, "disagree": 0}, "on_each_pair's_order": {"agree": 3, "disagree": 0}}, "PBEsol against r²SCAN+rVV10": {"on_each_member's_sign": {"agree": 3, "disagree": 0}, "on_each_pair's_order": {"agree": 3, "disagree": 0}, "mean_difference": 0.397, "mean_absolute_difference_as_percent_of_the_mean_size": 16.0, "mean_absolute_difference_in_changes_between_members_as_percent_of_their_mean_size": 14.4}, "LDA against r²SCAN+rVV10": {"on_each_member's_sign": {"agree": 3, "disagree": 0}, "on_each_pair's_order": {"agree": 3, "disagree": 0}, "mean_difference": 0.34, "mean_absolute_difference_as_percent_of_the_mean_size": 15.1, "mean_absolute_difference_in_changes_between_members_as_percent_of_their_mean_size": 13.8}, "RPBE against r²SCAN+rVV10": {"on_each_member's_sign": {"agree": 3, "disagree": 0}, "on_each_pair's_order": {"agree": 3, "disagree": 0}, "mean_difference": 0.283, "mean_absolute_difference_as_percent_of_the_mean_size": 12.0, "mean_absolute_difference_in_changes_between_members_as_percent_of_their_mean_size": 10.9}}}]}